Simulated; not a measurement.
{"formula": "C15H8FNO2", "space_group": "P-1", "property": "Bader charges", "method": {"name": "r²SCAN+rVV10, with Bader's analysis of the density", "program": "our DFT code", "known_error": "In our tests on over 100 crystals, our DFT code's and VASP's mean charges of an element differed by 0.01 e in the median, and by about 0.3 e at most, in perchlorates, where our DFT code's match a calculation with all the electrons."}, "notes": ["Sites are numbered by element in the order of the structure's list, and are given only where an element's atoms differ by 0.05 e or more.", "A Bader charge is not an oxidation state: in a salt it's usually smaller, and in an alloy it also counts how the atoms share the space.", "Our own script averages the atoms' charges, and gives any maximum of the density on a bond between two like atoms of a non-metal or metalloid to those atoms.", "The remaining notes are on the crystal's structure and ground state.", "In a crystal of molecules, the gap in r²SCAN+rVV10 was typically 35 to 45% narrower than by G₀W₀ in our tests."], "structure": {"cell": {"a": 5.343, "b": 9.145, "c": 10.964, "alpha": 83.53, "beta": 81.04, "gamma": 81.44}, "sites": [["C", "2i", 0.0197, 0.1294, 0.1363], ["C", "2i", 0.0406, 0.1992, 0.3374], ["C", "2i", 0.0561, 0.4217, 0.7895], ["C", "2i", 0.0678, 0.3635, 0.6756], ["C", "2i", 0.0877, 0.7764, 0.4595], ["C", "2i", 0.0936, 0.2627, 0.4431], ["C", "2i", 0.1135, 0.7287, 0.3395], ["C", "2i", 0.1335, 0.61, 0.1143], ["C", "2i", 0.1393, 0.2009, 0.2117], ["C", "2i", 0.171, 0.8755, 0.6182], ["C", "2i", 0.1932, 0.9429, 0.8161], ["C", "2i", 0.2754, 0.357, 0.4601], ["C", "2i", 0.2925, 0.9473, 0.691], ["C", "2i", 0.3042, 0.7613, 0.2413], ["C", "2i", 0.3095, 0.7009, 0.1319], ["H", "2i", 0.0907, 0.1313, 0.0382], ["H", "2i", 0.1499, 0.5653, 0.0256], ["H", "2i", 0.1942, 0.4936, 0.7996], ["H", "2i", 0.285, 0.9946, 0.8784], ["H", "2i", 0.3022, 0.2578, 0.1749], ["H", "2i", 0.3735, 0.4717, 0.5932], ["H", "2i", 0.4456, 0.8305, 0.2516], ["H", "2i", 0.4592, 0.9998, 0.6517], ["O", "2i", 0.247, 0.8622, 0.4934], ["O", "2i", 0.442, 0.4008, 0.3772], ["N", "2i", 0.2514, 0.3988, 0.5783], ["F", "2i", 0.4942, 0.7299, 0.0367]], "relaxed_in": "r²SCAN+rVV10", "starting_structure": "a measured one from the Crystallography Open Database"}, "values": {"mean_charges_e": {"C": 0.23, "H": 0.13, "O": -1.2, "N": -1.36, "F": -0.7}, "charges_of_unlike_sites_e": {"C1": -0.03, "C2": 0.01, "C3": 0.01, "C4": 0.46, "C5": 0.48, "C6": 0.02, "C7": 0.06, "C8": 0.02, "C9": -0.01, "C10": 0.41, "C11": -0.02, "C12": 1.46, "C13": 0.02, "C14": 0.05, "C15": 0.48, "H1": 0.05, "H2": 0.08, "H3": 0.09, "H4": 0.05, "H5": 0.09, "H6": 0.53, "H7": 0.09, "H8": 0.09, "O1": -1.16, "O2": -1.24}, "mean_basin_volumes_Å3": {"C": 9.8, "H": 6.1, "O": 15.2, "N": 12.9, "F": 16.8}}, "ground_state": {"method": "r²SCAN+rVV10", "program": "our DFT code", "energy_above_hull_meV_per_atom": 247, "magnetic_order": "none"}, "notes_on_the_results": {"notes": ["The remaining notes are on the crystal's structure and ground state.", "Its volume ends 7% smaller than in the measured structure from which it began. The calculation leaves out thermal and zero-point expansion."]}, "run_times": {"this_property": ["Our DFT code, r²SCAN+rVV10 single point with Bader charges (54 atoms, 84 k-points): 39 s on 16 vCPUs (AMD EPYC)."]}}